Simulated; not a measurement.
{"formula": "Mg3Ni7As4", "space_group": "C2/m", "property": "orbital make-up of the electronic states", "method": {"name": "r²SCAN, with Löwdin's projections of the states", "program": "our DFT code", "known_error": "In our tests on 61 crystals, our DFT code and VASP agreed within 0.05 eV on a centre and 1 point on a share nine times in ten, but another choice of orbitals often changes a share by 10 to 60% of itself, and typically moves a centre by 0.1 eV, or by 0.3 for an early metal's d and 0.7 for a metal's p."}, "notes": ["Our DFT code projects the states on free atoms' orbitals, made orthogonal by Löwdin's method, and our own script averages over energy, so counts and shares are approximate.", "A shell's centre is the mean energy of the middle 80% of its filled states, over all its element's atoms, and its marks are the means around their 10% and 90% points. Its count includes its share of the bonds, so a formally empty shell has one too.", "Energies are from the Fermi level, and states are counted down to −12 eV, or −17 for As 4s and As 4p. A shell may have gaps between its marks, so its centre is a mean and needn't be a level. Weight in a distant band can pull a mark far out, and the centre too.", "Densities of states are of both spins, and are converged to about 5%, except beside narrow peaks and in dips. Those at the Fermi level are averaged over about 0.1 eV, so beside a steep edge they take in its tail.", "The rest of the states lies in shells that aren't named, such as most elements' outer s, or in no orbital, as between the atoms. Most metals' empty p shells aren't projected on, so their neighbours' counts and shares take in part of that weight."], "structure": {"cell": {"a": 14.17, "b": 3.76, "c": 8.722, "beta": 124.22}, "sites": [["Mg", "2a", 0, 0, 0], ["Mg", "4i", 0.3367, 0, 0.3514], ["Ni", "2c", 0, 0, 0.5], ["Ni", "4i", 0.1683, 0, 0.4239], ["Ni", "4i", 0.3091, 0, 0.9818], ["Ni", "4i", 0.487, 0, 0.7129], ["As", "4i", 0.1085, 0, 0.8201], ["As", "4i", 0.3317, 0, 0.7371]], "relaxed_in": "r²SCAN", "starting_structure": "a calculated one from the Alexandria database"}, "values": {"filled_shells": {"Ni 3d": {"electrons_per_atom": 8.9, "centre_eV": -2.09, "lower_mark_eV": -3.9, "upper_mark_eV": -0.9}, "As 4s": {"electrons_per_atom": 1.7, "centre_eV": -12.43, "lower_mark_eV": -13.4, "upper_mark_eV": -7.4}, "As 4p": {"electrons_per_atom": 4.2, "centre_eV": -4.84, "lower_mark_eV": -6.9, "upper_mark_eV": -1.4}}, "states_at_the_fermi_level_per_eV_per_atom": 0.54, "mean_states_per_eV_per_atom_in_ranges_from_the_fermi_level": {"−1.5 to 0 eV": 1.0, "−0.3 to 0 eV": 0.53, "0 to 0.3 eV": 0.6, "0 to 1.5 eV": 0.36}, "shares_at_the_fermi_level_percent": {"Ni 3d": 64, "As 4p": 25, "As 4s": 2, "the rest": 9}, "states_at_the_fermi_level_per_eV_per_atom_of_its_element": {"Ni 3d": 0.69, "As 4s": 0.037, "As 4p": 0.47}}, "ground_state": {"method": "r²SCAN", "program": "our DFT code", "energy_above_hull_meV_per_atom": 19, "magnetic_order": "none"}, "notes_on_the_results": {"notes": ["Within 1.5 eV of the Fermi level the density of states, per eV and atom and averaged over about 0.1 eV, is highest (2.30) at −1.45 eV. It stays above half of that from −2.98 to −1.07 eV, which reaches beyond those 1.5 eV. Within 1.5 eV of the Fermi level it is lowest (0.20) at +1.40 eV."]}, "run_times": {"this_property": ["Our DFT code, r²SCAN single point with density of states (14 atoms, 10×10×10 k-mesh, 19×19×19 k-mesh for the density of states): 3.9 min on 16 vCPUs (AMD EPYC)."]}}